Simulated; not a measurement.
{"formula": "La4NiAg3", "space_group": "P4/mmm", "property": "electric field gradients and quadrupole couplings", "method": {"name": "r²SCAN", "program": "our DFT code", "known_error": "In our tests on 74 crystals, 83 quadrupole couplings of various elements lay typically 10% from the measured ones, and within 25% four times in five, though small ones can be far off."}, "notes": ["The gradients are for atoms at rest. Vzz is the tensor's principal value of largest size. A coupling is the size of eQVzz/h, for the isotope's tabulated quadrupole moment Q (Stone, IAEA, INDC(NDS)-0833, 2021). A site's number counts its element's sites in the structure's order.", "The gradient at Ni is less sure than the known error says. In our repeats of gradients over 0.3 × 10²¹ V/m² that passed our other checks, our DFT code's and VASP's sizes differed by over a quarter at 17 of 48 sites of Ni and 12 of 44 of Ir, against 4% of all others."], "caution": "Some of these results are doubtful; see the notes after them.", "values": {"sites": {"La1": {"Vzz_1e21_V_per_m2": 3.84, "asymmetry": 0.0, "Vzz_axis": "along c (towards a neighbouring La)", "isotope": "139La", "quadrupole_coupling_size_MHz": 19.1, "highest_NQR_line_MHz": 4.1}, "La2": {"Vzz_1e21_V_per_m2": -5.12, "asymmetry": 0.0, "Vzz_axis": "along c", "isotope": "139La", "quadrupole_coupling_size_MHz": 25.5, "highest_NQR_line_MHz": 5.46}, "Ni": {"Vzz_1e21_V_per_m2": 0.36, "asymmetry": 0.0, "isotope": "61Ni", "quadrupole_coupling_size_MHz": 1.41, "highest_NQR_line_MHz": 0.703}, "Ag1": {"Vzz_1e21_V_per_m2": -0.29, "asymmetry": 0.0}, "Ag2": {"Vzz_1e21_V_per_m2": -0.6, "asymmetry": 0.0}}}, "structure": {"cell": {"a": 3.699, "c": 15.302}, "sites": [["La", "2g", 0, 0, 0.1075], ["La", "2g", 0, 0, 0.3701], ["Ni", "1c", 0.5, 0.5, 0], ["Ag", "1d", 0.5, 0.5, 0.5], ["Ag", "2h", 0.5, 0.5, 0.242]], "relaxed_in": "r²SCAN", "starting_structure": "a calculated one from the Alexandria database"}, "ground_state": {"method": "r²SCAN", "program": "our DFT code", "energy_above_hull_meV_per_atom": 38, "magnetic_order": "none"}, "notes_on_the_results": {"notes": ["At Ni, Ag1 and Ag2, a coarser mesh of k-points may change the gradient by up to a quarter, or by 0.04 × 10²¹ V/m² where it is small."]}, "run_times": {"this_property": ["Our DFT code, r²SCAN single point with electric field gradients (8 atoms, 1,936 k-points): 20 s on 16 vCPUs (AMD EPYC).", "Our DFT code, r²SCAN single point with electric field gradients (8 atoms, 864 k-points): 47 s on 4 vCPUs (AMD EPYC).", "Together these used 8.5 vCPU-minutes."]}}